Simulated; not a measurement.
{"formula": "LaMgON", "space_group": "Pca2_1", "property": "electronic permittivity and Born charges", "method": {"name": "HSE06 perturbation theory, with the ions held, on the structure from r²SCAN", "program": "dft", "known_error": "In our tests of HSE06 on 19 crystals without moments, the electronic permittivity was typically 2% from the measured one, and at worst 35% too low."}, "notes": ["The indices and the reflectance, at normal incidence, hold well below the gap and above the vibrations, and the polarisability is by Clausius and Mossotti's relation. A single permittivity is a mean over directions, and the single index and the reflectance follow from the mean electronic permittivity. The principal indices are listed lowest first, and the birefringence is their spread.", "Tensors have x along a and y in the plane of a and b, and a Born tensor is that of the atom at its site's listed position, with a row for each direction of the field.", "The structure's stability wasn't tested in HSE06.", "The remaining notes are on the crystal's structure and ground state.", "The gap in r²SCAN is typically 20 to 30% too narrow, by our tests."], "caution": "Some of these results are doubtful; see the notes after them.", "values": {"electronic_permittivity": 4.93, "refractive_index": 2.22, "principal_refractive_indices": [2.106, 2.261, 2.286], "birefringence": 0.18, "reflectance_below_the_gap": 0.143, "electronic_polarisability_Å3_per_formula_unit": 8.51, "electronic_permittivity_tensor": [[5.23, 0, 0], [0, 4.44, 0], [0, 0, 5.11]], "born_charges_e": [{"site": "La", "mean": 3.63, "tensor": [[3.78, 0.07, 0.04], [-0.21, 3.23, -0.18], [-0.01, -0.15, 3.87]]}, {"site": "Mg", "mean": 1.96, "tensor": [[1.74, -0.12, -0.06], [0.12, 2.38, 0.1], [0, -0.04, 1.75]]}, {"site": "O", "mean": -2.32, "tensor": [[-1.92, 0.17, 0], [0.14, -3.13, -0.12], [-0.02, -0.08, -1.92]]}, {"site": "N", "mean": -3.26, "tensor": [[-3.6, -0.35, 0], [-0.12, -2.48, 0.05], [-0.11, 0.08, -3.7]]}]}, "structure": {"cell": {"a": 5.748, "b": 8.114, "c": 5.39}, "sites": [["La", "4a", 0.0286, 0.1527, 0], ["Mg", "4a", 0.0659, 0.6023, 0.0156], ["O", "4a", 0.1163, 0.5799, 0.3775], ["N", "4a", 0.0457, 0.1484, 0.473]], "relaxed_in": "r²SCAN", "starting_structure": "a calculated one from the Open Quantum Materials Database"}, "ground_state": {"method": "r²SCAN", "program": "dft", "energy_above_hull_meV_per_atom": 87, "magnetic_order": "none"}, "notes_on_the_results": {"notes": ["Those differ slightly, which adds to the error of any difference between the runs, and can by itself fail a check.", "The field's k-mesh was a little too coarse. So HSE06's response is corrected by two thirds of the change that r²SCAN shows from that mesh to a converged one, since HSE06's electronic permittivity changed by about that share in our tests. Uncorrected, the mean electronic permittivity is 4.87."]}, "run_times": {"this_property": ["HSE06 single point (16 atoms, 24 k-points): 32 s on 16 vCPUs (Intel Xeon).", "HSE06 DFPT permittivity and Born charges with their ground state (16 atoms, 24 k-points): 7.1 min on 16 vCPUs (AMD EPYC).", "r²SCAN DFPT permittivity and Born charges with their ground state (16 atoms, 24 k-points): 96 s on 16 vCPUs (Intel Xeon).", "r²SCAN DFPT permittivity and Born charges with their ground state (16 atoms, 72 k-points, further k-points of its own for the field's response): 36 s on 16 vCPUs (Intel Xeon).", "Together these used 2.6 vCPU-hours."]}}